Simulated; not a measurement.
{"series": "A free film of polar orthorhombic (Pca2₁) ZrO2 with (010) faces, with its lattice free, bare", "what_changes": "the thickness", "about": "These values are gathered from the members' own records, and the series may have further members that aren't given here. A pair of members is compared in the methods that have both. The methods disagree on it if two put it in opposite orders, each by more than any stated margin, and it's otherwise too close to tell if one is within that margin. Signs are counted likewise. A percentage is null where the mean size is within the margin. Agreement between methods doesn't show that they're right.", "quantities": [{"quantity": "the mean surface energy of its two faces, in J/m²", "methods_and_checks": ["Single points, in VASP unless another code is named, on r²SCAN+rVV10 structures that the learned potential PET-MAD searched, at 0 K with static nuclei. One-shot HSE06 is HSE06's energy and levels on r²SCAN+rVV10's orbitals, without self-consistency. r²SCAN+rVV10's bare surface energies, as means over Wulff shapes, against 17 measured on oxides, nearly all by calorimetry on powders: 28% off on average (our mark is 25%), and 7 are too large in size; the changes between them are 79% off (mark 50%), and 37 of 49 go the right way. This missed our marks. The measurements disagree too: monoclinic ZrO2 has 3.45 J/m² by its heat of solution (Radha et al., 2009), and 1.93 by that of adsorbing water (Drazin and Castro, 2015). r²SCAN+rVV10's shifts of the outer atoms, against 18 from diffraction on TiO2, Al2O3, MgO and ZnO: 64% off on average (our mark is 40%), and 12 are too large in size; 16 of 18 have the right sign. This missed our marks. A search with twice the effort, from another seed, found a lower form, by over 0.02 J/m², in 0 of 40 bare films that keep their phase. The largest gain was 0.00 J/m², or 0% of their mean surface energy. The records give the forms so found, but a film with no such start may have missed as much."], "members": [{"member": "2 layers", "note": "It has left its phase, as it was cut."}, {"member": "4 layers", "note": "It isn't the lowest form, as even at the crystal's own lattice a film that we count as having left this phase lies 0.29 J/m² lower in r²SCAN+rVV10.", "r²SCAN+rVV10": 2.045, "r²SCAN": 1.809, "PBEsol": 1.665, "LDA": 1.899, "one-shot HSE06": 1.694, "HSE06": 1.69}, {"member": "6 layers", "note": "It isn't the lowest form, as even at the crystal's own lattice a film that we count as having left this phase lies 0.36 J/m² lower in r²SCAN+rVV10.", "r²SCAN+rVV10": 2.076, "r²SCAN": 1.84, "PBEsol": 1.695, "LDA": 1.925, "one-shot HSE06": 1.727, "HSE06": 1.724}, {"member": "8 layers", "note": "It isn't the lowest form, as even at the crystal's own lattice a film that we count as having left this phase lies 0.11 J/m² lower in r²SCAN+rVV10.", "r²SCAN+rVV10": 2.082, "r²SCAN": 1.846, "PBEsol": 1.7, "LDA": 1.929, "one-shot HSE06": 1.733, "HSE06": 1.73}], "agreement": {"margin": 0.02, "all methods": {"on_each_member's_sign": {"agree": 3, "disagree": 0}, "on_each_pair's_order": {"agree": 2, "disagree": 0, "too_close_to_tell": 1}}, "r²SCAN against r²SCAN+rVV10": {"on_each_member's_sign": {"agree": 3, "disagree": 0}, "on_each_pair's_order": {"agree": 2, "disagree": 0, "too_close_to_tell": 1}, "mean_difference": -0.236, "mean_absolute_difference_as_percent_of_the_mean_size": 11.4, "mean_absolute_difference_in_changes_between_members_as_percent_of_their_mean_size": 0.0}, "PBEsol against r²SCAN+rVV10": {"on_each_member's_sign": {"agree": 3, "disagree": 0}, "on_each_pair's_order": {"agree": 2, "disagree": 0, "too_close_to_tell": 1}, "mean_difference": -0.381, "mean_absolute_difference_as_percent_of_the_mean_size": 18.4, "mean_absolute_difference_in_changes_between_members_as_percent_of_their_mean_size": 5.4}, "LDA against r²SCAN+rVV10": {"on_each_member's_sign": {"agree": 3, "disagree": 0}, "on_each_pair's_order": {"agree": 2, "disagree": 0, "too_close_to_tell": 1}, "mean_difference": -0.15, "mean_absolute_difference_as_percent_of_the_mean_size": 7.3, "mean_absolute_difference_in_changes_between_members_as_percent_of_their_mean_size": 18.9}, "one-shot HSE06 against r²SCAN+rVV10": {"on_each_member's_sign": {"agree": 3, "disagree": 0}, "on_each_pair's_order": {"agree": 2, "disagree": 0, "too_close_to_tell": 1}, "mean_difference": -0.35, "mean_absolute_difference_as_percent_of_the_mean_size": 16.9, "mean_absolute_difference_in_changes_between_members_as_percent_of_their_mean_size": 5.4}, "HSE06 against r²SCAN+rVV10": {"on_each_member's_sign": {"agree": 3, "disagree": 0}, "on_each_pair's_order": {"agree": 2, "disagree": 0, "too_close_to_tell": 1}, "mean_difference": -0.353, "mean_absolute_difference_as_percent_of_the_mean_size": 17.1, "mean_absolute_difference_in_changes_between_members_as_percent_of_their_mean_size": 8.1}}}, {"quantity": "the film's energy over the compound's usual crystal, in meV per cation", "methods_and_checks": ["Single points, in VASP unless another code is named, on r²SCAN+rVV10 structures that the learned potential PET-MAD searched, at 0 K with static nuclei. One-shot HSE06 is HSE06's energy and levels on r²SCAN+rVV10's orbitals, without self-consistency. r²SCAN+rVV10's bare surface energies, as means over Wulff shapes, against 17 measured on oxides, nearly all by calorimetry on powders: 28% off on average (our mark is 25%), and 7 are too large in size; the changes between them are 79% off (mark 50%), and 37 of 49 go the right way. This missed our marks. The measurements disagree too: monoclinic ZrO2 has 3.45 J/m² by its heat of solution (Radha et al., 2009), and 1.93 by that of adsorbing water (Drazin and Castro, 2015). r²SCAN+rVV10's shifts of the outer atoms, against 18 from diffraction on TiO2, Al2O3, MgO and ZnO: 64% off on average (our mark is 40%), and 12 are too large in size; 16 of 18 have the right sign. This missed our marks. A search with twice the effort, from another seed, found a lower form, by over 0.02 J/m², in 0 of 40 bare films that keep their phase. The largest gain was 0.00 J/m², or 0% of their mean surface energy. The records give the forms so found, but a film with no such start may have missed as much."], "members": [{"member": "2 layers", "note": "It has left its phase, as it was cut.", "r²SCAN+rVV10": 853.6, "r²SCAN": 683.9, "PBEsol": 639.6, "LDA": 830.6, "one-shot HSE06": 568.1, "HSE06": 570.8}, {"member": "4 layers", "note": "It isn't the lowest form, as even at the crystal's own lattice a film that we count as having left this phase lies 0.29 J/m² lower in r²SCAN+rVV10.", "r²SCAN+rVV10": 890.2, "r²SCAN": 806.8, "PBEsol": 748.8, "LDA": 834.4, "one-shot HSE06": 770.9, "HSE06": 769.9}, {"member": "6 layers", "note": "It isn't the lowest form, as even at the crystal's own lattice a film that we count as having left this phase lies 0.36 J/m² lower in r²SCAN+rVV10.", "r²SCAN+rVV10": 613.8, "r²SCAN": 563.3, "PBEsol": 524.9, "LDA": 577.1, "one-shot HSE06": 544.1, "HSE06": 543.6}, {"member": "8 layers", "note": "It isn't the lowest form, as even at the crystal's own lattice a film that we count as having left this phase lies 0.11 J/m² lower in r²SCAN+rVV10.", "r²SCAN+rVV10": 470.2, "r²SCAN": 436.2, "PBEsol": 407.9, "LDA": 443.6, "one-shot HSE06": 424.9, "HSE06": 424.6}], "agreement": {"margin": 8.0, "all methods": {"on_each_member's_sign": {"agree": 4, "disagree": 0}, "on_each_pair's_order": {"agree": 5, "disagree": 0, "too_close_to_tell": 1}}, "r²SCAN against r²SCAN+rVV10": {"on_each_member's_sign": {"agree": 4, "disagree": 0}, "on_each_pair's_order": {"agree": 6, "disagree": 0}, "mean_difference": -84.4, "mean_absolute_difference_as_percent_of_the_mean_size": 11.9, "mean_absolute_difference_in_changes_between_members_as_percent_of_their_mean_size": 29.3}, "PBEsol against r²SCAN+rVV10": {"on_each_member's_sign": {"agree": 4, "disagree": 0}, "on_each_pair's_order": {"agree": 6, "disagree": 0}, "mean_difference": -127.0, "mean_absolute_difference_as_percent_of_the_mean_size": 17.9, "mean_absolute_difference_in_changes_between_members_as_percent_of_their_mean_size": 33.8}, "LDA against r²SCAN+rVV10": {"on_each_member's_sign": {"agree": 4, "disagree": 0}, "on_each_pair's_order": {"agree": 5, "disagree": 0, "too_close_to_tell": 1}, "mean_difference": -35.5, "mean_absolute_difference_as_percent_of_the_mean_size": 5.0, "mean_absolute_difference_in_changes_between_members_as_percent_of_their_mean_size": 7.2}, "one-shot HSE06 against r²SCAN+rVV10": {"on_each_member's_sign": {"agree": 4, "disagree": 0}, "on_each_pair's_order": {"agree": 6, "disagree": 0}, "mean_difference": -130.0, "mean_absolute_difference_as_percent_of_the_mean_size": 18.4, "mean_absolute_difference_in_changes_between_members_as_percent_of_their_mean_size": 51.4}, "HSE06 against r²SCAN+rVV10": {"on_each_member's_sign": {"agree": 4, "disagree": 0}, "on_each_pair's_order": {"agree": 6, "disagree": 0}, "mean_difference": -130.0, "mean_absolute_difference_as_percent_of_the_mean_size": 18.3, "mean_absolute_difference_in_changes_between_members_as_percent_of_their_mean_size": 50.8}}}, {"quantity": "the film's gap, in eV", "methods_and_checks": ["Single points, in VASP unless another code is named, on r²SCAN+rVV10 structures that the learned potential PET-MAD searched, at 0 K with static nuclei. One-shot HSE06 is HSE06's energy and levels on r²SCAN+rVV10's orbitals, without self-consistency. The crystals' ionisation energies in HSE06, one-shot or self-consistent, against 9 from photoemission on oxides and GaN: 7% off on average (our mark is 10%), and 3 are too large in size; the changes between them are 71% off (mark 50%), and 24 of 27 go the right way. This missed our marks. A search with twice the effort, from another seed, found a lower form, by over 0.02 J/m², in 0 of 40 bare films that keep their phase. The largest gain was 0.00 J/m², or 0% of their mean surface energy. The records give the forms so found, but a film with no such start may have missed as much. One-shot gaps are wider than self-consistent ones by 10% in TiO2, 32% in CeO2, and within 5% of them in our other compounds that had both."], "members": [{"member": "2 layers", "note": "It has left its phase, as it was cut.", "r²SCAN+rVV10": 5.08, "one-shot HSE06": 6.34, "HSE06": 6.22}, {"member": "4 layers", "note": "It isn't the lowest form, as even at the crystal's own lattice a film that we count as having left this phase lies 0.29 J/m² lower in r²SCAN+rVV10.", "r²SCAN+rVV10": 4.05, "one-shot HSE06": 5.2, "HSE06": 5.1}, {"member": "6 layers", "note": "It isn't the lowest form, as even at the crystal's own lattice a film that we count as having left this phase lies 0.36 J/m² lower in r²SCAN+rVV10.", "r²SCAN+rVV10": 4.08, "one-shot HSE06": 5.23, "HSE06": 5.13}, {"member": "8 layers", "note": "It isn't the lowest form, as even at the crystal's own lattice a film that we count as having left this phase lies 0.11 J/m² lower in r²SCAN+rVV10.", "r²SCAN+rVV10": 4.11, "one-shot HSE06": 5.25, "HSE06": 5.15}], "agreement": {"margin": 0.05, "all methods": {"on_each_member's_sign": {"agree": 4, "disagree": 0}, "on_each_pair's_order": {"agree": 3, "disagree": 0, "too_close_to_tell": 3}}, "one-shot HSE06 against r²SCAN+rVV10": {"on_each_member's_sign": {"agree": 4, "disagree": 0}, "on_each_pair's_order": {"agree": 3, "disagree": 0, "too_close_to_tell": 3}, "mean_difference": 1.18, "mean_absolute_difference_as_percent_of_the_mean_size": 27.1, "mean_absolute_difference_in_changes_between_members_as_percent_of_their_mean_size": 11.5}, "HSE06 against r²SCAN+rVV10": {"on_each_member's_sign": {"agree": 4, "disagree": 0}, "on_each_pair's_order": {"agree": 3, "disagree": 0, "too_close_to_tell": 3}, "mean_difference": 1.07, "mean_absolute_difference_as_percent_of_the_mean_size": 24.7, "mean_absolute_difference_in_changes_between_members_as_percent_of_their_mean_size": 9.6}}}, {"quantity": "the crystal's ionisation energy through the film's faces, as their mean, in eV", "methods_and_checks": ["Single points, in VASP unless another code is named, on r²SCAN+rVV10 structures that the learned potential PET-MAD searched, at 0 K with static nuclei. One-shot HSE06 is HSE06's energy and levels on r²SCAN+rVV10's orbitals, without self-consistency. The crystals' ionisation energies in HSE06, one-shot or self-consistent, against 9 from photoemission on oxides and GaN: 7% off on average (our mark is 10%), and 3 are too large in size; the changes between them are 71% off (mark 50%), and 24 of 27 go the right way. This missed our marks. A search with twice the effort, from another seed, found a lower form, by over 0.02 J/m², in 0 of 40 bare films that keep their phase. The largest gain was 0.00 J/m², or 0% of their mean surface energy. The records give the forms so found, but a film with no such start may have missed as much. One-shot gaps are wider than self-consistent ones by 10% in TiO2, 32% in CeO2, and within 5% of them in our other compounds that had both."], "members": [{"member": "2 layers", "note": "It has left its phase, as it was cut."}, {"member": "4 layers", "note": "It isn't the lowest form, as even at the crystal's own lattice a film that we count as having left this phase lies 0.29 J/m² lower in r²SCAN+rVV10.", "r²SCAN+rVV10": 7.8, "one-shot HSE06": 8.55, "HSE06": 8.57}, {"member": "6 layers", "note": "It isn't the lowest form, as even at the crystal's own lattice a film that we count as having left this phase lies 0.36 J/m² lower in r²SCAN+rVV10.", "r²SCAN+rVV10": 7.76, "one-shot HSE06": 8.51, "HSE06": 8.53}, {"member": "8 layers", "note": "It isn't the lowest form, as even at the crystal's own lattice a film that we count as having left this phase lies 0.11 J/m² lower in r²SCAN+rVV10.", "r²SCAN+rVV10": 7.67, "one-shot HSE06": 8.42, "HSE06": 8.43}], "agreement": {"margin": 0.05, "all methods": {"on_each_member's_sign": {"agree": 3, "disagree": 0}, "on_each_pair's_order": {"agree": 2, "disagree": 0, "too_close_to_tell": 1}}, "one-shot HSE06 against r²SCAN+rVV10": {"on_each_member's_sign": {"agree": 3, "disagree": 0}, "on_each_pair's_order": {"agree": 2, "disagree": 0, "too_close_to_tell": 1}, "mean_difference": 0.75, "mean_absolute_difference_as_percent_of_the_mean_size": 9.7, "mean_absolute_difference_in_changes_between_members_as_percent_of_their_mean_size": 0.0}, "HSE06 against r²SCAN+rVV10": {"on_each_member's_sign": {"agree": 3, "disagree": 0}, "on_each_pair's_order": {"agree": 2, "disagree": 0, "too_close_to_tell": 1}, "mean_difference": 0.767, "mean_absolute_difference_as_percent_of_the_mean_size": 9.9, "mean_absolute_difference_in_changes_between_members_as_percent_of_their_mean_size": 7.7}}}, {"quantity": "the mean strain of the free lattice, in per cent", "methods_and_checks": ["Single points, in VASP unless another code is named, on r²SCAN+rVV10 structures that the learned potential PET-MAD searched, at 0 K with static nuclei. One-shot HSE06 is HSE06's energy and levels on r²SCAN+rVV10's orbitals, without self-consistency. It hasn't been checked against measurements. A search with twice the effort, from another seed, found a lower form, by over 0.02 J/m², in 0 of 40 bare films that keep their phase. The largest gain was 0.00 J/m², or 0% of their mean surface energy. The records give the forms so found, but a film with no such start may have missed as much."], "members": [{"member": "2 layers", "note": "It has left its phase, as it was cut.", "r²SCAN+rVV10": -1.24}, {"member": "4 layers", "note": "It isn't the lowest form, as even at the crystal's own lattice a film that we count as having left this phase lies 0.29 J/m² lower in r²SCAN+rVV10.", "r²SCAN+rVV10": 0.49}, {"member": "6 layers", "note": "It isn't the lowest form, as even at the crystal's own lattice a film that we count as having left this phase lies 0.36 J/m² lower in r²SCAN+rVV10.", "r²SCAN+rVV10": 0.22}, {"member": "8 layers", "note": "It isn't the lowest form, as even at the crystal's own lattice a film that we count as having left this phase lies 0.11 J/m² lower in r²SCAN+rVV10.", "r²SCAN+rVV10": 0.15}]}, {"quantity": "the polar shift in the film's middle, as a percentage of the crystal's", "methods_and_checks": ["Single points, in VASP unless another code is named, on r²SCAN+rVV10 structures that the learned potential PET-MAD searched, at 0 K with static nuclei. One-shot HSE06 is HSE06's energy and levels on r²SCAN+rVV10's orbitals, without self-consistency. It hasn't been checked against measurements. A search with twice the effort, from another seed, found a lower form, by over 0.02 J/m², in 0 of 40 bare films that keep their phase. The largest gain was 0.00 J/m², or 0% of their mean surface energy. The records give the forms so found, but a film with no such start may have missed as much."], "members": [{"member": "2 layers", "note": "It has left its phase, as it was cut."}, {"member": "4 layers", "note": "It isn't the lowest form, as even at the crystal's own lattice a film that we count as having left this phase lies 0.29 J/m² lower in r²SCAN+rVV10.", "r²SCAN+rVV10": 108.0}, {"member": "6 layers", "note": "It isn't the lowest form, as even at the crystal's own lattice a film that we count as having left this phase lies 0.36 J/m² lower in r²SCAN+rVV10.", "r²SCAN+rVV10": 103.0}, {"member": "8 layers", "note": "It isn't the lowest form, as even at the crystal's own lattice a film that we count as having left this phase lies 0.11 J/m² lower in r²SCAN+rVV10.", "r²SCAN+rVV10": 101.0}]}]}